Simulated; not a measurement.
{"formula": "Lu2Si2O7", "space_group": "P2_1/c", "property": "surface energy and band edges", "of": {"face": "(0 1 1)", "termination": "O, with Lu at 0.10 Å, O at 0.20 Å and O at 0.69 Å beneath it as cut"}, "method": {"name": "r²SCAN on a slab, with HSE06 for the band edges that are marked so", "program": "dft", "known_error": "In our tests on ten faces, ionisation energies were on average 0.4 eV off in HSE06 and 0.8 in r²SCAN, and up to 1.1 and 1.7 too low (MgO), and seven faces' affinities 0.3 and 0.4 eV off on average, and up to 0.9 and 1.2; the surface energy is untested."}, "notes": ["The band edges are the crystal's own, and leave out the face's states in the gap.", "The cut breaks 14.2 Lu–O (2.20 to 2.28 Å) bonds per nm², for the two new faces together.", "The slab is bare and stoichiometric. A learned potential (PET-OMat) chose its cut and starting positions, from which r²SCAN relaxed it, with its middle held. A reconstruction may have been missed.", "The remaining notes are on the crystal's structure and ground state.", "The gap in r²SCAN is typically 20 to 30% too narrow, by our tests."], "values": {"surface_energy_J_per_m2": 1.36, "ionisation_energy_eV": 6.72, "electron_affinity_eV": 1.23, "ionisation_energy_hse06_eV": 7.53, "electron_affinity_hse06_eV": 0.84, "gap_at_face_eV": 4.62, "filled_surface_states_above_valence_top_eV": 0.56, "empty_surface_states_below_conduction_bottom_eV": 0.32, "tensile_surface_stress_averaged_over_directions_N_per_m": 1.1, "outer_atoms_move_out_from_slab_middle_A": {"O": 0.12}}, "structure": {"cell": {"a": 4.703, "b": 10.629, "c": 5.492, "beta": 96.25}, "sites": [["Lu", "4e", 0.3912, 0.1512, 0.5925], ["Si", "4e", 0.1396, 0.613, 0.3534], ["O", "2a", 0, 0, 0], ["O", "4e", 0.1198, 0.2045, 0.2567], ["O", "4e", 0.2958, 0.5504, 0.1301], ["O", "4e", 0.3779, 0.684, 0.5412]], "relaxed_in": "r²SCAN", "starting_structure": "a calculated one from the Open Quantum Materials Database", "slab": {"atoms": 110, "thickness_A": 24.3, "surface_cell": {"a": 4.7, "b": 11.96, "gamma": 92.9}}}, "ground_state": {"method": "r²SCAN", "program": "dft", "energy_above_hull_meV_per_atom": 0, "magnetic_order": "none"}, "run_times": {"this_property": ["The learned potential PET-OMat, first guess at the structure, which DFT may not use (22 atoms): 9 s on 4 vCPUs (Intel Xeon).", "The learned potential PET-OMat, screening and relaxations of candidate slabs, 4 runs: from 1.8 min (at most 128 atoms, 1 face) to 7.4 min (at most 128 atoms, 14 faces) on 16 vCPUs (Intel Xeon), summing to 17 min.", "r²SCAN relaxation in a fixed cell, 6 runs (cell with vacuum): from 8 s (22 atoms, 12 k-points, 5 steps) to 85 s (66 atoms, 8 k-points, 7 steps) on 16 vCPUs, summing to 4.5 min.", "r²SCAN single point, 6 runs: from 27 s (22 atoms, 60 k-points) to 61 s (44 atoms, 6 k-points, cell with vacuum) on 4 vCPUs (Intel Xeon), summing to 3.7 min.", "r²SCAN single point, 6 runs (cell with vacuum): from 16 s (66 atoms, 10 k-points) to 73 s (110 atoms, 10 k-points) on 16 vCPUs, summing to 3.9 min.", "r²SCAN single point with band energies, 3 runs (cell with vacuum): from 80 s (44 atoms, 20 k-points, bands at 38 k-points) to 2.4 min (110 atoms, 10 k-points, bands at 22 k-points) on 16 vCPUs (Intel Xeon), summing to 5.3 min.", "r²SCAN single point with band energies, 2 runs (22 atoms, bands at 1 k-point): 19 s (20 k-points) and 24 s (30 k-points) on 4 vCPUs (Intel Xeon).", "HSE06 single point with band energies (22 atoms, 20 k-points, bands at 2 k-points): 30 s on 16 vCPUs (Intel Xeon).", "HSE06 single point, 3 runs (cell with vacuum): from 17 s (22 atoms, 9 k-points) to 3.1 min (66 atoms, 6 k-points) on 16 vCPUs, summing to 4.2 min.", "Together these used 9.7 vCPU-hours.", "These runs were for 3 cuts of its faces together."]}}